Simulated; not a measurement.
{"formula": "Cs3Er3US8", "space_group": "R-3m", "property": "refractive index and optical absorption", "method": {"name": "r²SCAN+rVV10 by independent particles, moved to HSE06's gap, without excitons, local fields, phonons or spin–orbit coupling", "program": "our DFT code", "known_error": "We have no test on magnets or with 4f electrons held in the core, and in our tests on 54 other crystals with direct gaps over 1.2 eV, it missed the refractive index measured below the gap by 3% on average."}, "notes": ["Spin–orbit coupling, which is left out, splits a partly filled f shell, and may change the gap and this spectrum markedly.", "The onsets share the error of HSE06's gap. We have no test on such magnets, and in our tests on four magnetic dioxides of actinides HSE06 missed the measured gap by 0.3 eV on average.", "The remaining notes are on the crystal's structure and ground state.", "Er is calculated as trivalent, with its 4f electrons held in the core, so their moment and levels are left out. Its PAW file is pslibrary's, regenerated with an added f projector that was set by agreement with VASP.", "A partly filled 5f shell has several states in r²SCAN, and a calculation can end in one that is up to 0.1 eV per atom above the lowest, with another gap and another ranking of the magnetic orders.", "The ground state's moments on uranium are the spins alone, without the orbital moments that spin–orbit coupling brings. The real moments on uranium, and their order, may be quite different, or they may vanish.", "r²SCAN puts the filled 5f levels of uranium too high and the empty ones too low, so the real gap may be much wider than r²SCAN's.", "r²SCAN+rVV10 can choose the wrong magnetic order, or give one to a crystal that really has none."], "caution": "Some of these results are doubtful; see the notes after them.", "values": {"refractive_index_at_long_wavelengths": 2.06, "electronic_permittivity": 4.26, "refractive_index_at_589_nm": 2.14, "refractive_index_at_589_nm_by_polarisation": {"across c": 2.18, "along c": 2.05}, "birefringence_at_long_wavelengths": 0.101, "birefringence_at_589_nm": 0.133, "abbe_number": null, "onset_of_direct_absorption_at_1_per_μm_eV": 2.64, "onset_above_band_gap_eV": 0.01, "onset_of_direct_absorption_at_10_per_μm_eV": 4.67, "direct_absorption_at_589_nm_per_μm": 0, "efficiency_of_an_ideal_solar_cell_0.5_μm_thick_by_direct_absorption_percent": 5.5}, "structure": {"cell": {"a": 7.972, "c": 24.387}, "sites": [["Cs", "9d", 0.5, 0, 0.5], ["Er", "9e", 0.5, 0, 0], ["U", "3a", 0, 0, 0], ["S", "6c", 0, 0, 0.2739], ["S", "18h", 0.1664, 0.8336, 0.0599]], "relaxed_in": "r²SCAN+rVV10", "starting_structure": "a calculated one from the Alexandria database"}, "ground_state": {"method": "r²SCAN+rVV10", "program": "our DFT code", "energy_above_hull_meV_per_atom": 0, "magnetic_order_without_4f_moments": "antiferromagnetic"}, "notes_on_the_results": {"notes": ["Every transition is moved up by 1.73 eV, which makes the least direct gap 2.63 eV, as in HSE06. That is also its band gap.", "The transition across r²SCAN+rVV10's least direct gap is forbidden or nearly so: its Kane energy 2|p|²/m is under 0.01 eV. The first transition at that point whose mean Kane energy is 1 eV or more lies 2.69 eV higher.", "Some polarisation reaches 1 per μm at 2.63 eV, but from 2.85 to 3.17 eV none does, and only at 3.31 eV do they all. By axis, it is first reached at 2.63 eV across c and 3.18 eV along c. In between, the strongest absorption falls back to 0.01 per μm, at 3.01 eV.", "Up to 10 eV, the mean ε₂, smoothed by 0.1 eV, has peaks of 0.62 at 3.6 eV, 4.9 at 6.2 eV and 7.0 at 9.2 eV.", "The mean index rises by 0.0780 from 656 to 486 nm, for an Abbe number of 14.6, which doesn't count, since the crystal absorbs at or near those wavelengths.", "Sunlight (AM1.5G) offers 4.7 mA/cm² above the band gap of 2.63 eV, of which a film 500 nm thick on a mirror, with no reflection at its front, absorbs 2.6. With only the radiative loss of a perfect absorber with that gap, a film's efficiency would be 5.5%. That is as uncertain as the absorption near the edge.", "The shift exceeds the gap that it corrects, so the strength of the absorption near the edge is uncertain. Where that absorption is strong, the index is uncertain too, even at long wavelengths. In a magnet one shift for all transitions is crude, and those within an ion's own shell, which colour many such crystals, are missing. With uranium, spin–orbit coupling could lower the edge by anything from almost nothing to about 1.2 eV, and no value from this spectrum is corrected for that. If p, d or f levels of uranium form a band edge, spin–orbit coupling mixes them, which can brighten a weak or forbidden transition, though not one that parity forbids, and can shrink the spread between polarisations. The 4f electrons of Er are held in the core, so every transition from or to them is missing, and the real crystal can absorb light below these onsets. r²SCAN+rVV10 misplaces the f levels of uranium, so the transitions from or to them are unreliable.", "The order of its spins splits polarisations that the given structure makes alike, so the spread of the onsets is unsure, and the birefringence may owe something to that order.", "A weaker band lies below the main absorption, and the onset at 1 per μm may be either's.", "The remaining notes are on the crystal's structure and ground state.", "A further run in VASP shows that spin–orbit coupling may open, close or invert a gap in the ground state."]}, "run_times": {"this_property": ["Our DFT code, HSE06 single point with band energies, with its SCF unconverged, 2 runs (30 atoms, 8 k-points, bands at 5 k-points, spin-polarised): 3.0 to 4.1 min each on 32 vCPUs (Intel Xeon).", "Our DFT code, PBEsol+U single point, 2 runs (30 atoms, 4 k-points, spin-polarised): 37 s to 12 min each on 4 vCPUs (Intel Xeon).", "Our DFT code, PBEsol+U search for the lowest filling of the orbitals (30 atoms, 4 k-points, spin-polarised, light settings): 9.7 min on 4 vCPUs (Intel Xeon).", "Our DFT code, HSE06 single point with band energies (30 atoms, 8 k-points, bands at 5 k-points, spin-polarised): 32 min on 32 vCPUs (Intel Xeon).", "Our DFT code, r²SCAN+rVV10 single point with independent-particle optics, 2 runs (30 atoms, 48 k-points, spin-polarised): 2.8 min (1 k-point for the optics, 101 empty bands) and 78 min (210 empty bands, k·p interpolation between the k-points) on 16 vCPUs (Intel Xeon).", "Together these used 44 vCPU-hours."]}}